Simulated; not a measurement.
{"formula": "BaSb2F12", "space_group": "P-1", "property": "effective masses", "method": {"name": "r²SCAN+rVV10 without spin–orbit coupling or phonons, as the bare bands' conductivity masses, averaged over each edge's carriers at 300 K", "program": "The DFT code and BoltzTraP2 26.3.1", "known_error": "We have no test on bands as narrow as its holes', whose masses depend strongly on the functional, and whose real carriers often hop as small polarons, while in our tests the electrons' masses of 12 semiconductors were 8% off HSE06's."}, "notes": ["A carrier's mass is the harmonic mean over directions.", "The distance to the next band is the least at one k-point, among the states within 0.1 eV of the edge.", "Values are capped at 50 mₑ. A heavier mass is only rough, and the interpolation's noise can make it far too light.", "The remaining notes are on the crystal's structure and ground state.", "The gap of a halide in r²SCAN+rVV10 is typically 25 to 35% too narrow, by our tests."], "caution": "Some of these results are doubtful; see the notes after them.", "values": {"electron_mass_mₑ": 0.81, "electron_masses_by_direction_mₑ": {"at 6° from [111]": 0.77, "at 11° from [1−10]": 0.81, "at 14° from [11−1]": 0.84}, "electron_mass_within_layers_mₑ": 0.82, "electron_density_of_states_mass_mₑ": 0.79, "effective_density_of_conduction_states_at_300_K_per_cm3": 1.8e+19, "conduction_bottom_at": "Γ", "distance_to_the_next_conduction_band_eV": 0.89, "hole_mass_mₑ": 24, "hole_masses_by_direction_mₑ": {"at 18° from a": 12, "at 22° from the normal to the ac plane": 31, "normal to the ab plane": "over 50"}, "hole_mass_within_layers_mₑ": 18, "hole_density_of_states_mass_mₑ": 23, "effective_density_of_valence_states_at_300_K_per_cm3": 2.8e+21, "valence_top_at": "Γ", "distance_to_the_next_valence_band_eV": 0.0}, "structure": {"cell": {"a": 4.916, "b": 4.923, "c": 8.864, "alpha": 101.96, "beta": 91.98, "gamma": 96.95}, "sites": [["Ba", "1a", 0, 0, 0], ["Sb", "2i", 0.4023, 0.3105, 0.7181], ["F", "2i", 0.1253, 0.4637, 0.8501], ["F", "2i", 0.1724, 0.9656, 0.7027], ["F", "2i", 0.2405, 0.4017, 0.547], ["F", "2i", 0.3116, 0.8524, 0.3812], ["F", "2i", 0.3781, 0.336, 0.2176], ["F", "2i", 0.4593, 0.7797, 0.092]], "relaxed_in": "r²SCAN+rVV10", "starting_structure": "a calculated one from the Alexandria database"}, "ground_state": {"method": "r²SCAN+rVV10", "program": "dft", "energy_above_hull_meV_per_atom": 0, "magnetic_order": "none"}, "notes_on_the_results": {"notes": ["Holes, whose edge lies at Γ: 12.4 mₑ at 18° from a, 31.2 at 22° from the normal to the ac plane and 92 normal to the ab plane, with a harmonic mean of 24.3. Within the layers the mass runs from 12.4 mₑ at 18° from a to 31.2 at 22° from the normal to the ac plane, with a harmonic mean of 17.8. Their density-of-states mass, with all bands and valleys, is 23.2 mₑ. At the edge's own wavevector, the next band lies 0.08 eV lower. Among the states within 0.1 eV of the edge, that vertical distance falls to zero.", "A check of the slopes at some points suggests that the interpolation makes the holes about 11% too heavy.", "The remaining notes are on the crystal's structure and ground state.", "The crystal's relaxation began in space group P1 with 15 atoms in the primitive cell, and ended within 0.03 Å of the higher symmetry of space group P-1."]}, "run_times": {"this_property": ["r²SCAN+rVV10 single point with band energies, 5 runs (15 atoms, 48 k-points): from 12 s (bands at 301 k-points) to 22 s (bands at 320 k-points) on 16 vCPUs (AMD EPYC), summing to 78 s.", "BoltzTraP2, band interpolation and Boltzmann transport (15 atoms, 9 bands, 617 irreducible k-points): 17 s on 4 vCPUs (AMD EPYC).", "Together these used 22 vCPU-minutes."]}}